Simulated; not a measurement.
{"formula": "LiAgCuF6", "space_group": "C2/c", "property": "relaxed structure and formation energy", "method": {"name": "r²SCAN", "program": "dft", "known_error": "On oxides and halides in our tests, it missed measured formation enthalpies by 0.07 eV per atom and volumes by 1% on average. Its competing phases and elements may have used any of our builds. Put on one zero, their energies agreed within 0.13 meV per atom in nine of ten, but about one magnetic run in fifty ended in another state."}, "notes": ["A learned potential took the relaxation's first steps, and DFT finished it. No distortion of lower symmetry was looked for, except any that an order of spins or orbitals brings, so the crystal may be unstable against one.", "The hull is built from a list of measured and predicted phases of these elements, in the same method. Most of those were relaxed by a learned potential and then loosely by DFT, which in a few left the potential's cell as it was.", "In our tests the cohesive energies of 22 transition metals missed by 0.4 eV per atom on average, and a compound carries its elements' errors in proportion.", "A label such as F1 counts that element's sites, in the structure's order.", "The formation energy is relative to bcc Li, fcc Ag, fcc Cu and F₂ molecules.", "Our list of phases has no other structure of this formula, so none was compared.", "Its gap is called direct or indirect in the zone of the magnetic cell, which is twice as large as the crystal's primitive cell and folds its bands.", "r²SCAN can choose the wrong magnetic order, or give one to a crystal that really has none."], "caution": "Some of these results are doubtful; see the notes after them.", "values": {"formation_energy_eV_per_atom": -1.914, "energy_above_hull_meV_per_atom": 0, "cohesive_energy_eV_per_atom": 3.43, "band_gap_eV": 0.83, "gap_is_direct": false, "least_direct_gap_eV": 0.86, "density_g_per_cm3": 4.66, "volume_Å3_per_atom": 11.58, "magnetic_order": "antiferromagnetic", "kind_of_order_is_decided_in_this_method": false, "net_moment_μB_per_formula_unit": 0.0, "dimensions_of_bonding": 3, "is_polar": false, "nearest_neighbours_Å": {"Cu–F": 1.86, "Li–F": 1.93, "Ag–F": 2.1}, "neighbours": {"Li": "6 F (2 at 1.93, 2 at 2.02 and 2 at 2.05 Å) [LiF₆ octahedron, angles 80 to 97°]", "Ag": "6 F (2 at 2.10, 2 at 2.11 and 2 at 2.44 Å) [AgF₆ octahedron, uneven bonds, angles 86 to 94°]", "Cu": "6 F (2 at 1.86, 2 at 1.90 and 2 at 1.91 Å) [CuF₆ octahedron, angles 85 to 93°]", "F1": "1 Cu at 1.91 Å, 1 Li at 2.02 Å and 1 Ag at 2.11 Å", "F2": "1 Cu at 1.86 Å, 1 Li at 1.93 Å and 1 Ag at 2.44 Å", "F3": "1 Cu at 1.90 Å, 1 Li at 2.05 Å and 1 Ag at 2.10 Å"}, "shortest_distances_of_other_pairs_Å": {"Li–Cu": 2.89, "Ag–Cu": 3.63, "Li–Ag": 3.68}, "lowest_mixture_of_other_formulas": [{"formula": "LiCuF4", "space_group": "P2_1/c", "share_of_atoms": 0.667, "formation_energy_eV_per_atom": -2.191, "structure_is_from": "the Materials Project"}, {"formula": "AgF2", "space_group": "Pbca", "share_of_atoms": 0.333, "formation_energy_eV_per_atom": -1.328, "structure_is_from": "the Materials Project"}], "energy_above_that_mixture_meV_per_atom": -10}, "structure": {"cell": {"a": 4.962, "b": 8.876, "c": 9.473, "beta": 91.65}, "sites": [["Li", "4e", 0, 0.3169, 0.25], ["Ag", "4a", 0, 0, 0], ["Cu", "4e", 0, 0.6495, 0.25], ["F", "8f", 0.1584, 0.4911, 0.3615], ["F", "8f", 0.1773, 0.2045, 0.8578], ["F", "8f", 0.1932, 0.1521, 0.3663]], "relaxed_in": "r²SCAN", "before_relaxation": {"source": "a calculated one from the Alexandria database", "space_group": "P-31c", "cell": {"a": 5.139, "c": 9.547}, "sites": [["Li", "2c", "1/3", "2/3", 0.25], ["Ag", "2b", 0, 0, 0], ["Cu", "2d", "2/3", "1/3", 0.25], ["F", "12i", 0.0199, 0.3599, 0.6377]]}}, "notes_on_the_results": {"notes": ["The crystal's relaxation began in space group P-31c with 18 atoms in the primitive cell, and didn't keep that symmetry.", "Through its 6 F, Li shares edges with 3 Cu, and corners with 6 Ag. Through its 6 F, Ag shares corners with 6 Li and 6 Cu. Through its 6 F, Cu shares edges with 3 Li, and corners with 6 Ag.", "The magnetic order is undecided, since the states that were compared may fill their orbitals differently.", "Against the structure on which the magnetic orders were first compared, the lowest one's relaxation strains the crystal by up to 2.2% and shifts atoms by up to 0.23 Å.", "Without a U, the gap in r²SCAN of a compound with moments on an open d shell can be several times too narrow."]}, "run_times": {"relaxation_and_ground_state": ["The learned potential PET-MAD, first guess at the structure, which DFT may not use (18 atoms): 17 s on 4 vCPUs (AMD EPYC).", "r²SCAN single point, 5 runs (18 atoms): from 12 s (48 k-points, spin-polarised) to 30 s (144 k-points, spin-polarised, light settings) on 4 vCPUs (Intel Xeon), summing to 96 s.", "r²SCAN single point, 12 runs (spin-polarised): from 12 s (18 atoms, 144 k-points, light settings) to 55 s (36 atoms, 90 k-points) on 16 vCPUs (Intel Xeon), summing to 5.8 min.", "r²SCAN relaxation, 5 runs (spin-polarised): from 20 s (18 atoms, 256 k-points, 6 steps) to 2.0 min (36 atoms, 90 k-points, 8 steps) on 16 vCPUs (Intel Xeon), summing to 5.4 min.", "r²SCAN single point with band energies, 2 runs (36 atoms, 90 k-points, spin-polarised): 55 s (bands at 40 k-points) and 74 s (bands at 122 k-points) on 16 vCPUs.", "Together these used 3.7 vCPU-hours."]}}